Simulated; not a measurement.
{"formula": "PbHfO3", "space_group": "Pbam", "property": "relaxed structure and ground state", "method": {"name": "revPBE", "program": "dft", "in_general": "The crystal is relaxed with density functional theory in a plane-wave PAW code, using revPBE, a GGA functional, with spin. DFT starts from a learned potential's guess (PET-MAD or PET-OMat) where that lies near the starting structure, and from the starting structure too where the guess goes far. A few collinear magnetic orders are tried wherever a moment survives, and the relaxation keeps the starting symmetry unless such an order lowers it. All this is at 0 K, for perfectly ordered crystals, without zero-point energy, spin–orbit coupling, a Hubbard U or long-range dispersion forces.", "caveats": ["Spin–orbit coupling, which is left out, may narrow this gap. In our tests on 186 insulators with lead, pooled over methods from PBE and r²SCAN to hybrids and G₀W₀, it took 0.3 eV off the gap in the median, and up to 1.4."]}, "structure": {"cell": {"a": 5.98, "b": 11.885, "c": 8.317}, "sites": [["Pb", "4g", 0.1999, 0.1327, 0], ["Pb", "4h", 0.1928, 0.1267, 0.5], ["Hf", "8i", 0.2395, 0.3771, 0.2503], ["O", "4e", 0, 0, 0.2891], ["O", "4f", 0, 0.5, 0.2675], ["O", "4g", 0.2096, 0.8988, 0], ["O", "4h", 0.2293, 0.8479, 0.5], ["O", "8i", 0.0261, 0.241, 0.2241]], "relaxed_in": "revPBE", "starting_structure": "a measured one from the Crystallography Open Database", "before_relaxation": {"space_group": "Pbam", "cell": {"a": 5.84, "b": 11.706, "c": 8.175}, "sites": [["Pb", "4g", 0.2072, 0.1298, 0], ["Pb", "4h", 0.2114, 0.1232, 0.5], ["Hf", "8i", 0.2421, 0.3745, 0.2545], ["O", "4e", 0, 0, 0.2932], ["O", "4f", 0, 0.5, 0.265], ["O", "4g", 0.1996, 0.9017, 0], ["O", "4h", 0.2329, 0.8439, 0.5], ["O", "8i", 0.028, 0.241, 0.219]]}}, "values": {"volume_Å3_per_atom": 14.78, "density_g_per_cm3": 9.75, "formation_energy_eV_per_atom": -2.361, "band_gap_eV": 2.9, "least_direct_gap_eV": 2.9, "magnetic_order": "none"}, "measured": ["Measured at an unlisted temperature: a = 5.840 Å, b = 11.706 Å and c = 8.175 Å (Philosophical Magazine, Part A 79, 847, 1999; COD 1521291). The relaxed volume is 5.8% larger. In the measured cell, the relaxed fractional coordinates put every atom within 0.12 Å of its measured place."], "notes_on_the_results": {"notes": ["Relaxed PbHfO₃: space group Pbam, 40 atoms in the primitive cell, 14.78 Å³ per atom, 9.75 g/cm³", "Neighbours: Pb1 has 4 O (1 at 2.48, 2 at 2.49 and 1 at 2.78 Å) [PbO₄, all to one side, with angles of 70, 83, 97 and 122°; 4 more O at 3.09 to 3.11 Å]. Pb2 has 6 O at 2.54 to 2.85 Å [2 more O at 3.06 Å]. Hf has 6 O at 2.05 to 2.23 Å [HfO₆ octahedron, angles 83 to 98°]. O1 and O4 have 2 Hf at 2.11 to 2.16 Å (158 to 163° apart) and 2 Pb at 2.54 to 2.67 Å. O2 has 2 Hf at 2.05 Å (172° apart). O3 and O5 have 2 Hf at 2.07 to 2.23 Å (158 to 163° apart) and 2 Pb (1 at 2.48 to 2.49 and 1 at 2.78 to 2.85 Å). The shortest Pb–Hf distance is 3.42 Å and Pb–Pb 3.79 Å.", "Formation energy: −2.361 eV per atom, from fcc Pb (space group Fm-3m), hcp Hf (space group P6_3/mmc) and O₂ molecules.", "Magnetism: no moments survive from a start with parallel spins.", "Band gap (revPBE): 2.90 eV, direct, at Γ. Spin–orbit coupling, which is left out, may narrow this gap. In our tests on 186 insulators with lead, pooled over methods from PBE and r²SCAN to hybrids and G₀W₀, it took 0.3 eV off the gap in the median, and up to 1.4."]}, "run_times": {"this_calculation": ["The learned potential PET-MAD, first guess at the structure, which DFT may not use (40 atoms): 22 s on 4 vCPUs (AMD EPYC).", "revPBE single point (40 atoms, 16 k-points, spin-polarised): 76 s on 4 vCPUs (AMD EPYC).", "revPBE single point (40 atoms, 80 k-points): 12 s on 16 vCPUs (AMD EPYC).", "revPBE relaxation (40 atoms, 16 k-points, 8 steps): 46 s on 16 vCPUs (AMD EPYC).", "revPBE single point with band energies, 2 runs (40 atoms, 16 k-points): 17 s (bands at 14 k-points) and 22 s (bands at 42 k-points) on 16 vCPUs (AMD EPYC).", "revPBE single point with band energies (40 atoms, 16 k-points, bands at 6 k-points): 34 s on 4 vCPUs (AMD EPYC).", "Together these used 35 vCPU-minutes."]}}